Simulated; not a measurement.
{"formula": "LiSmEu2O4", "space_group": "Pnma", "property": "phonon spectrum", "method": {"name": "harmonic phonons by finite displacements in r²SCAN", "program": "Our DFT code for the forces and phonopy 4.13 for the interpolation, with our own scripts for the force constants and sums", "known_error": "In our tests on crystals that r²SCAN makes magnetic metals, the highest optical frequency at Γ, without any longitudinal shift, was typically 4% from the measured one and at worst 19% (12 crystals), but it gave a stable ferromagnet (hcp Co) a large imaginary mode in two programs."}, "notes": ["The force constants are from frozen waves at 8 distinct wavevectors, on a superlattice that is at least 6 Å across.", "The electrons are smeared by 0.15 eV, which weakens any anomaly that comes from the Fermi surface.", "On a superlattice under 10 Å across the displacements may be off by 5% or more, since it has few of the long waves on which they rest.", "The sums over the modes are given whether or not the crystal survives to each temperature, and leave out anharmonicity, thermal expansion, the electrons' part and the spins' part.", "The sums also lack the part of the 4f electrons that are held in the core.", "The k-points can move a metal's low modes far: in our tests a denser mesh raised one by half in one metal, and made a large imaginary one real in another.", "An instability that the Fermi surface causes between the calculated wavevectors could be missed, as could a weak one to a uniform strain.", "The Debye temperature is that of a Debye spectrum with the same mean frequency, and can lie far from the usual one, which rests on the sound waves.", "The dispersion's lines are in the reciprocal axes of the conventional cell, and run from Γ up to the wave that doubles the primitive cell. A point with * is interpolated, which is least sure for the lowest branches, and can make a real mode imaginary. On a superlattice under 10 Å across, a low mode with * can be off by half or more, as one was in our test of HfVGe. Only the lowest and the highest modes are listed, and … stands for the rest.", "Wavevectors q are in the reciprocal axes of the conventional cell.", "Our tests of these vibrations against measurement had no crystal with a partly filled 4f shell in the core.", "The remaining notes are on the crystal's structure and ground state.", "Sm is calculated as trivalent, with its 4f electrons held in the core, so their moment and levels are left out. Its PAW file is pslibrary's, regenerated with an added f projector that was set by agreement with VASP.", "r²SCAN can make the volume of a compound of divalent Eu 5% too small.", "r²SCAN can choose the wrong magnetic order in a metal."], "caution": "Some of these results are doubtful; see the notes after them.", "values": {"has_imaginary_modes": false, "highest_frequency_cm-1": 644, "optical_frequencies_at_gamma_cm-1": [58, 60, 62, 62, 67, 70, 72, 74, 74, 78, 78, 81, 81, 84, 88, 90, 91, 92, 93, 94, 98, 105, 110, 116, 121, 132, 133, 134, 146, 147, 149, 156, 159, 188, 196, 213, 225, 229, 230, 232, 235, 243, 247, 250, 257, 258, 268, 269, 273, 278, 283, 288, 289, 299, 299, 301, 303, 310, 310, 311, 313, 331, 348, 348, 354, 355, 356, 366, 371, 374, 376, 389, 410, 416, 416, 417, 417, 418, 438, 439, 439, 478, 479, 486, 490, 515, 523, 536, 540, 625, 625, 644, 644], "frequencies_at_zone_boundary_cm-1": {"q = (0, 0, 1/2)": [36, 36, 40, 40, 60, 60, 64, 64, 69, 69, 71, 71, 79, 79, 82, 82, 85, 85, 88, 88, 96, 96, 97, 97, 105, 105, 121, 121, 130, 130, 144, 144, 149, 149, 156, 156, 191, 191, 218, 218, 230, 230, 233, 233, 245, 245, 250, 250, 263, 263, 274, 274, 279, 279, 292, 292, 301, 301, 305, 305, 311, 311, 314, 314, 337, 337, 351, 351, 355, 355, 364, 364, 380, 380, 405, 405, 416, 416, 418, 418, 418, 418, 442, 442, 482, 482, 485, 485, 518, 518, 538, 538, 635, 635, 635, 635], "q = (1/2, 0, 0)": [36, 36, 38, 38, 64, 64, 67, 67, 69, 69, 75, 75, 75, 75, 80, 80, 89, 89, 90, 90, 93, 93, 96, 96, 105, 105, 109, 109, 132, 132, 140, 140, 153, 153, 157, 157, 201, 201, 219, 219, 222, 222, 241, 241, 243, 243, 252, 252, 265, 265, 270, 270, 280, 280, 290, 290, 302, 302, 305, 305, 307, 307, 329, 329, 334, 334, 344, 344, 350, 350, 356, 356, 379, 379, 406, 406, 416, 416, 418, 418, 430, 430, 438, 438, 475, 475, 490, 490, 519, 519, 538, 538, 625, 625, 644, 644], "q = (1/2, 0, 1/2)": [51, 51, 52, 52, 52, 52, 53, 53, 73, 73, 74, 74, 80, 80, 83, 83, 88, 88, 93, 93, 93, 93, 94, 94, 105, 105, 106, 106, 132, 132, 143, 143, 152, 152, 159, 159, 197, 197, 219, 219, 220, 220, 238, 238, 246, 246, 248, 248, 268, 268, 271, 271, 275, 275, 293, 293, 305, 305, 306, 306, 315, 315, 326, 326, 336, 336, 338, 338, 352, 352, 355, 355, 397, 397, 398, 398, 416, 416, 418, 418, 422, 422, 441, 441, 478, 478, 488, 488, 518, 518, 538, 538, 635, 635, 635, 635], "q = (0, 1/2, 0)": [74, 74, 78, 78, 79, 79, 85, 85, 88, 88, 95, 95, 104, 104, 108, 108, 113, 113, 118, 118, 122, 122, 125, 125, 132, 132, 135, 135, 144, 144, 148, 148, 192, 192, 193, 193, 196, 196, 199, 199, 242, 242, 242, 242, 260, 260, 266, 266, 294, 294, 305, 305, 311, 311, 311, 311, 323, 323, 331, 331, 338, 338, 340, 340, 355, 355, 356, 356, 366, 366, 371, 371, 377, 377, 386, 386, 412, 412, 426, 426, 448, 448, 452, 452, 478, 478, 481, 481, 513, 513, 516, 516, 626, 626, 626, 626], "q = (0, 1/2, 1/2)": [76, 76, 77, 77, 79, 79, 83, 83, 88, 88, 96, 96, 105, 105, 106, 106, 112, 112, 118, 118, 121, 121, 125, 125, 132, 132, 135, 135, 145, 145, 148, 148, 192, 192, 192, 192, 196, 196, 199, 199, 241, 241, 243, 243, 257, 257, 270, 270, 298, 298, 300, 300, 305, 305, 313, 313, 327, 327, 329, 329, 336, 336, 353, 353, 356, 356, 358, 358, 362, 362, 368, 368, 378, 378, 387, 387, 410, 410, 420, 420, 450, 450, 453, 453, 479, 479, 481, 481, 512, 512, 517, 517, 626, 626, 626, 626], "q = (1/2, 1/2, 1/2)": [77, 77, 77, 77, 81, 81, 81, 81, 92, 92, 92, 92, 107, 107, 107, 107, 116, 116, 116, 116, 120, 120, 120, 120, 137, 137, 137, 137, 145, 145, 145, 145, 193, 193, 193, 193, 197, 197, 197, 197, 242, 242, 242, 242, 265, 265, 265, 265, 300, 300, 300, 300, 306, 306, 306, 306, 326, 326, 326, 326, 344, 344, 344, 344, 356, 356, 356, 356, 370, 370, 370, 370, 382, 382, 382, 382, 414, 414, 414, 414, 451, 451, 451, 451, 480, 480, 480, 480, 514, 514, 514, 514, 626, 626, 626, 626], "q = (1/2, 1/2, 0)": [77, 77, 77, 77, 80, 80, 80, 80, 92, 92, 92, 92, 107, 107, 107, 107, 116, 116, 116, 116, 121, 121, 121, 121, 136, 136, 136, 136, 145, 145, 145, 145, 193, 193, 193, 193, 197, 197, 197, 197, 243, 243, 243, 243, 264, 264, 264, 264, 302, 302, 302, 302, 306, 306, 306, 306, 324, 324, 324, 324, 342, 342, 342, 342, 357, 357, 357, 357, 365, 365, 365, 365, 384, 384, 384, 384, 419, 419, 419, 419, 450, 450, 450, 450, 480, 480, 480, 480, 514, 514, 514, 514, 626, 626, 626, 626]}, "dispersion_cm-1": {"(ζ, 0, 0)": {"ζ = 0": [0, 0, 0, 58, 60, 62, 62, 67, 70, 72, 74, 74, 78, 78, 81, 81, 84, "…", 540, 625, 625, 643, 644], "ζ = 1/4*": [19, 20, 36, 52, 52, 64, 64, 65, 69, 73, 74, 74, 74, 79, 81, "…", 539, 625, 625, 644, 644], "ζ = 1/2": [36, 36, 38, 38, 64, 64, 67, 67, 69, 69, 75, 75, 75, 75, 80, 80, 89, 89, 90, 90, 93, 93, 96, 96, 105, 105, 109, 109, 132, 132, "…", 490, 490, 519, 519, 538, 538, 625, 625, 644, 644]}, "(0, ζ, 0)": {"ζ = 0": [0, 0, 0, 58, 60, 62, 62, 67, 70, 72, 74, 74, 78, 78, 81, 81, 84, "…", 540, 625, 625, 643, 644], "ζ = 1/4*": [56, 60, 72, 72, 72, 72, 78, 80, 87, 88, 89, 93, 96, 100, 102, 102, "…", 526, 528, 624, 624, 636, 637], "ζ = 1/2": [74, 74, 78, 78, 79, 79, 85, 85, 88, 88, 95, 95, 104, 104, 108, 108, 113, 113, 118, 118, 122, 122, 125, 125, 132, 132, 135, 135, 144, 144, "…", 478, 478, 481, 481, 513, 513, 516, 516, 626, 626, 626, 626]}, "(0, 0, ζ)": {"ζ = 0": [0, 0, 0, 58, 60, 62, 62, 67, 70, 72, 74, 74, 78, 78, 81, 81, 84, "…", 540, 625, 625, 643, 644], "ζ = 1/4*": [19, 21, 33, 51, 55, 61, 62, 67, 70, 73, 73, 74, 77, 79, 82, "…", 539, 628, 628, 641, 642], "ζ = 1/2": [36, 36, 40, 40, 60, 60, 64, 64, 69, 69, 71, 71, 79, 79, 82, 82, 85, 85, 87, 87, 96, 96, 97, 97, 105, 105, 121, 121, 130, 130, "…", 485, 485, 518, 518, 538, 538, 635, 635, 635, 635]}}, "density_of_states": {"bin_width_cm-1": 40, "percent_of_modes": [0, 8, 17, 11, 4, 5, 7, 10, 11, 7, 7, 5, 3, 2, 0, 4, 0]}, "mean_frequency_cm-1": 270, "mean_frequency_by_element_cm-1": {"Li": 492, "Sm": 143, "Eu": 103, "O": 330}, "debye_temperature_of_the_mean_frequency_K": 518, "widest_gap_cm-1": 83, "branch_groups": [{"branches": 84, "range_cm-1": [0, 455], "kinetic_energy_percent": {"O": 52, "Eu": 29, "Sm": 14}}, {"branches": 4, "range_cm-1": [470, 490], "kinetic_energy_percent": {"O": 60, "Li": 39}}, {"branches": 4, "range_cm-1": [510, 540], "kinetic_energy_percent": {"Li": 72, "O": 28}}, {"branches": 4, "range_cm-1": [623, 644], "kinetic_energy_percent": {"Li": 74, "O": 25}}], "zero_point_energy_meV_per_atom": 50.2, "vibrational_free_energy_meV_per_atom": {"50 K": 50, "100 K": 47, "200 K": 34, "298 K": 12, "600 K": -95, "1000 K": -294}, "vibrational_entropy_J_per_K_mol_atoms": {"50 K": 2.4, "100 K": 7.6, "200 K": 17.6, "298 K": 25.4, "600 K": 41.3, "1000 K": 53.7}, "isochoric_heat_capacity_J_per_K_mol_atoms": {"50 K": 4.9, "100 K": 10.7, "200 K": 18.0, "298 K": 21.1, "600 K": 23.8, "1000 K": 24.5}, "isochoric_specific_heat_at_298_K_J_per_g_K": 0.322, "mean_on_site_force_constant_N_per_m": {"Li": 104, "Sm": 220, "Eu": 112, "O": 111}, "rms_displacement_along_one_axis_at_298_K_Å": {"Li": 0.094, "Sm": 0.066, "Eu": 0.079, "O": 0.086}, "rms_displacement_along_one_axis_at_0_K_Å": {"Li": 0.074, "Sm": 0.031, "Eu": 0.035, "O": 0.06}, "rms_displacement_by_axis_at_298_K_Å": {"Li": {"a": 0.093, "b": 0.103, "c": 0.086}, "Sm": {"a": 0.069, "b": 0.061, "c": 0.066}, "Eu": {"a": 0.077, "b": 0.074, "c": 0.087}, "O": {"a": 0.086, "b": 0.082, "c": 0.09}}}, "structure": {"cell": {"a": 11.442, "b": 3.456, "c": 11.514}, "sites": [["Li", "4c", 0.152, 0.25, 0.09], ["Sm", "4c", 0.3604, 0.25, 0.7958], ["Eu", "4c", 0.1354, 0.25, 0.575], ["Eu", "4c", 0.4015, 0.25, 0.3841], ["O", "4c", 0.0232, 0.25, 0.374], ["O", "4c", 0.2424, 0.25, 0.9566], ["O", "4c", 0.2601, 0.25, 0.2177], ["O", "4c", 0.4391, 0.25, 0.6062]], "relaxed_in": "r²SCAN", "starting_structure": "a calculated one from the Materials Project"}, "ground_state": {"method": "r²SCAN", "program": "our DFT code", "energy_above_hull_meV_per_atom": 18, "magnetic_order_without_the_4f_moments_of_Sm": "ferromagnetic", "kind_of_order_is_decided_in_this_method": false}, "notes_on_the_results": {"notes": ["The zone's boundary is listed only where a wave doubles the cell. The softest mode there has 59% of its kinetic energy on Eu, 27% on Sm and 12% on O, and moves the atoms mostly along a. O moves furthest.", "It's calculated as a metal, without LO–TO splitting, so if the real crystal has a gap, the top of each band of modes may be too low.", "The forces are those of its calculated ferromagnetic order at 0 K.", "The remaining notes are on the crystal's structure and ground state.", "The magnetic order is undecided, since the lowest states are too close to rank with confidence.", "r²SCAN puts europium's filled 4f states too high, which often closes a gap, and then makes its magnetic order unreliable. In that functional the crystal's electrons nearly fill whole bands, so the real one may well be a semiconductor."]}, "run_times": {"this_property": ["Our DFT code, r²SCAN single point, 129 runs (spin-polarised): from 83 s (32 atoms, 96 k-points) to 11 min (64 atoms, 48 k-points) on 16 vCPUs (Intel Xeon), summing to 11 h.", "phonopy, phonon spectrum and thermal properties from given force constants (32 atoms): 3 s on 4 vCPUs (Intel Xeon).", "phonopy, phonon density of states from given force constants (32 atoms): 2 s on 4 vCPUs (Intel Xeon).", "phonopy, phonon dispersion from given force constants (32 atoms): 3 s on 4 vCPUs (Intel Xeon).", "Together these used 182 vCPU-hours."]}}